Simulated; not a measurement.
{"formula": "La2Pd2In", "space_group": "P4/mbm", "property": "electron–phonon coupling and superconductivity", "method": {"name": "Harmonic phonons and their coupling to the electrons by linear response in r²SCAN, without spin–orbit coupling, and then the isotropic Eliashberg equations, with an assumed μ* of 0.13, the conventional value (arXiv:cond-mat/9604124), which we take at the phonons' root mean square energy", "program": "dft", "known_error": "In our tests on 39 superconductors it gave 0.3 to 5.5 times the measured transition temperature, and typically 1.3 times, on 20 its λ was typically 1.5 times the value inferred from experiment, and a few metals that hardly superconduct, or don't, got transitions of up to 12 K."}, "notes": ["The mesh of phonons stands for a supercell 11 Å wide. The electrons' smearing of 0.4 eV, with which the phonons were calculated, can hide a weak charge-density wave. For the sums over the Fermi surface, the phonons and their coupling were interpolated onto a much denser mesh.", "Our own script gets the gap at 0 K, which is Δ and not 2Δ, from the isotropic transition by Mitrović's fit, the coherence length from that gap, and the penetration depth from λ and the plasma energy, as means over directions for a crystal without defects."], "caution": "Some of these results are doubtful; see the notes after them.", "structure": {"cell": {"a": 7.924, "c": 3.959}, "sites": [["La", "4g", 0.1768, 0.6768, 0], ["Pd", "4h", 0.3725, 0.8725, 0.5], ["In", "2b", 0, 0, 0.5]], "relaxed_in": "r²SCAN", "starting_structure": "a calculated one from the Materials Project"}, "values": {"electron_phonon_coupling_lambda": 0.59, "lambda_by_the_element_that_moves": {"La": 0.22, "Pd": 0.22, "In": 0.14}, "three_lowest_branches_share_of_lambda_percent": 19, "most_strongly_coupled_share_of_the_zone_that_gives_half_of_lambda_percent": 43, "superconducting_temperature_K": 1.4, "superconducting_temperature_at_other_mu_star_K": {"0.10": 2.1, "0.16": 0.88}, "superconducting_temperature_anisotropic_K": 1.5, "superconducting_temperature_by_mcmillans_formula_K": 1.6, "superconducting_temperature_by_allen_and_dynes_formula_K": 1.6, "superconducting_gap_meV": 0.22, "gap_spread_percent": 42, "london_penetration_depth_nm": 72, "coherence_length_nm": 240, "sommerfeld_coefficient_with_phonon_enhancement_mJ_per_K2_per_mol_of_formula_units": 13, "states_of_both_spins_at_fermi_level_per_eV_per_atom": 0.71, "plasma_energy_eV": 3.5, "root_mean_square_fermi_speed_1e6_m_per_s": 0.4, "coupling_weighted_logarithmic_mean_phonon_energy_meV": 8.8, "coupling_weighted_root_mean_square_phonon_energy_meV": 10, "lambda_times_mean_square_phonon_energy_meV2": 62, "phonon_energy_below_which_half_of_lambda_lies_meV": 9.1, "highest_phonon_energy_meV": 18}, "ground_state": {"method": "r²SCAN", "program": "dft", "energy_above_hull_meV_per_atom": 0, "magnetic_order": "none"}, "notes_on_the_results": {"notes": ["The density of states is averaged over much less than 0.1 eV, and a mean over that range differs from it.", "The anisotropic transition temperature is from equations that let the gap vary over the Fermi surface, and follow the density of states away from the Fermi level. At a quarter of that temperature, the middle 90% of the states at the Fermi level have gaps of 0.19 to 0.29 meV, a spread of 42% of their mean.", "With an eighth of the points on the mesh for the Fermi surface, λ comes out 13% lower, and the transition 0.6 K lower. That is usually mostly the coarser mesh's own error, and no error bar. The full mesh's density of states is within 3% of the converged one. There were 2 runs, in which the phonons' mesh, the k-points and the Fermi surface's mesh stood for supercells of the following widths. At 11, 34 and 90 Å, the Fermi surface wasn't well resolved, and λ was 0.54. The run at 11, 34 and 134 Å gave this result. The phonons' own mesh wasn't refined. At q = (0.5, 0, 0), q = (0.5, 0, 0.5), q = (0.5, 0.5, 0) and q = (0.5, 0.5, 0.5) in the reciprocal axes of the cell that is given, where a distortion would double the primitive cell, the phonons are merely interpolated, so an instability there could be missed.", "The remaining notes are on the crystal's structure and ground state.", "Learned potentials relaxed some other structures of this formula and put them higher, and DFT didn't calculate them, so one may still be lower."]}, "run_times": {"this_property": ["r²SCAN single point, 2 runs (10 atoms): 10 s (32 k-points) and 28 s (350 k-points) on 4 vCPUs (AMD EPYC).", "r²SCAN relaxation (10 atoms, 160 k-points, 4 steps): 9 s on 16 vCPUs (AMD EPYC).", "r²SCAN DFPT electron–phonon coupling with its ground state, Boltzmann resistivity and Eliashberg equations, 2 runs (10 atoms, 108 k-points, 4-point q-mesh): 30 min (2,048-point fine k- and q-mesh) and 33 min (6,912-point fine k- and q-mesh) on 60 vCPUs (Intel Xeon).", "Together these used 63 vCPU-hours."]}}